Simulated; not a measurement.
{"formula": "Cs2TeI6", "space_group": "Fm-3m", "property": "relaxed structure and ground state", "method": {"name": "vdW-DF-cx", "program": "VASP 6.6.1", "in_general": "The crystal is relaxed with density functional theory in VASP, a plane-wave PAW code, using vdW-DF-cx, a nonlocal van der Waals functional, with spin. DFT starts from a learned potential's guess (PET-MAD or PET-OMat) where that lies near the starting structure, and from the starting structure too where the guess goes far. A few collinear magnetic orders are tried wherever a moment survives, and the relaxation keeps the starting symmetry unless such an order lowers it. All this is at 0 K, for perfectly ordered crystals, without zero-point energy, spin–orbit coupling or a Hubbard U. VASP gives the energies, forces and stresses, and our own optimiser moves the atoms and the cell, with the stress corrected for the finite cutoff.", "caveats": ["Spin–orbit coupling, which is left out, may narrow this gap. In our tests on 207 iodides, pooled over methods from PBE and r²SCAN to hybrids and G₀W₀, it took 0.2 eV off the gap in the median, and up to 0.5."]}, "structure": {"cell": {"a": 11.621}, "sites": [["Cs", "8c", 0.25, 0.25, 0.25], ["Te", "4a", 0, 0, 0], ["I", "24e", 0.2536, 0, 0]], "relaxed_in": "vdW-DF-cx", "starting_structure": "a calculated one from the Materials Project", "before_relaxation": {"space_group": "Fm-3m", "cell": {"a": 11.865}, "sites": [["Cs", "8c", 0.25, 0.25, 0.25], ["Te", "4a", 0, 0, 0], ["I", "24e", 0.2493, 0, 0]]}}, "values": {"volume_Å3_per_atom": 43.6, "density_g_per_cm3": 4.89, "formation_energy_eV_per_atom": -0.857, "band_gap_eV": 1.13, "least_direct_gap_eV": 1.5, "magnetic_order": "none"}, "measured": ["Measured at an unlisted temperature: a = 11.700 Å (Manojlovic, Bulletin of the Institute of Nuclear Sciences Boris Kidrich 6, 149, 1956; COD 1534979). The relaxed volume is 2.0% smaller. Only the cell is compared, since that entry's coordinates are uncertain."], "notes_on_the_results": {"notes": ["Relaxed Cs₂TeI₆: space group Fm-3m, 9 atoms in the primitive cell, 43.60 Å³ per atom, 4.89 g/cm³", "Neighbours: Cs has 12 I at 4.11 Å [CsI₁₂ cuboctahedron]. Te has 6 I at 2.95 Å [TeI₆ octahedron]. I has 1 Te at 2.95 Å and 4 Cs at 4.11 Å.", "Formation energy: −0.857 eV per atom, from bcc Cs (space group Im-3m), trigonal Te (space group P3_121) and solid I₂ (space group Cmce).", "Magnetism: no moments survive from a start with parallel spins.", "Band gap (vdW-DF-cx): 1.13 eV, indirect, from Γ to L. The least direct gap is 1.50 eV, at L. Spin–orbit coupling, which is left out, may narrow this gap. In our tests on 207 iodides, pooled over methods from PBE and r²SCAN to hybrids and G₀W₀, it took 0.2 eV off the gap in the median, and up to 0.5."]}, "run_times": {"this_calculation": ["VASP, vdW-DF-cx single point (9 atoms, 16 k-points, spin-polarised, light settings): 34 s on 16 vCPUs (AMD EPYC).", "The learned potential PET-OMat, finite-difference Hessian to precondition DFT's relaxation, 2 runs (9 atoms): 10 to 12 s each on 4 vCPUs (Intel Xeon).", "VASP, vdW-DF-cx relaxation, 2 runs (9 atoms): 2.9 min (4×4×4 k-mesh, 3 steps) and 3.9 min (16 k-points, 5 steps) on 16 vCPUs.", "VASP, vdW-DF-cx single point with band energies (9 atoms, 3×3×3 k-mesh, bands at 35 k-points): 2.6 min on 16 vCPUs (Intel Xeon).", "Together these used 2.7 vCPU-hours."]}}